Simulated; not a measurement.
{"formula": "BiHgTeI", "space_group": "P3m1", "property": "spin–orbit splittings at the band edges", "method": {"name": "r²SCAN with spin–orbit coupling", "program": "dft", "known_error": "In our tests on 11 semiconductors with no atom heavier than tellurium, r²SCAN's split-off energies were typically 5% under the measured ones (in Carrier and Wei, arXiv:cond-mat/0403409), while its gaps are usually too narrow, and its spin splittings have had only one test against measurement (Sakano et al., arXiv:1205.3005)."}, "notes": ["The bands, and so the gap, were made self-consistent with spin–orbit coupling, with no atom moved.", "Coordinates of k are in the reciprocal axes of the conventional cell.", "The remaining notes are on the crystal's structure and ground state.", "The ground state's two gaps alone don't show whether spin–orbit coupling has inverted the bands.", "Without spin–orbit coupling, the gap in r²SCAN+rVV10 of a compound of Pb, Bi or Po can be far wider than the real one, as it is in PbTe and Bi₂Te₃.", "With spin–orbit coupling a gap in r²SCAN+rVV10 is usually too narrow, unless the bands are inverted, so it needn't be nearer the real one than the gap without."], "caution": "Some of these results are doubtful; see the notes after them.", "structure": {"cell": {"a": 4.305, "c": 10.152}, "sites": [["Bi", "1a", 0, 0, 0], ["Hg", "1b", "1/3", "2/3", 0.437], ["Te", "1c", "2/3", "1/3", 0.1714], ["I", "1b", "1/3", "2/3", 0.7913]], "relaxed_in": "r²SCAN+rVV10", "starting_structure": "a calculated one from the Alexandria database"}, "values": {"r²SCAN_gap_without_the_coupling_eV": 1.42, "r²SCAN_gap_with_the_coupling_eV": 0.36, "valence_top_at": "near k = (0.02, 0.02, 0)", "conduction_bottom_at": "near k = (0.02, 0, 0)", "valence_spin_splitting_meV": 110, "valence_spin_splitting_coefficient_α_eV_Å": 1.3, "conduction_spin_splitting_meV": 140, "conduction_spin_splitting_coefficient_α_eV_Å": 2.2}, "ground_state": {"method": "r²SCAN+rVV10", "program": "dft", "energy_above_hull_meV_per_atom": 107, "magnetic_order": "none"}, "notes_on_the_results": {"notes": ["In so narrow a gap the coupling may have inverted the bands, which this calculation doesn't check.", "Without the coupling, the conduction edge at Γ has three levels within 537 meV. With it, the second pair of levels there lies 1.61 eV higher than the first, and the third 2.08 eV higher. The closest fit to one threefold level has a split-off energy of 1.79 eV. That doesn't count as a value, since levels so far apart may be unrelated, and fit by chance.", "Without the coupling, the valence edge isn't a threefold level that lies clear of the other bands, so it gets no split-off energy.", "Spins at the valence edge: the band's two branches lie 110 meV apart. The edge lies 0.061 Å⁻¹ from Γ, where time reversal makes them meet, and 48 meV higher than the band there. Near Γ they part by 2αk, with a linear coefficient α of 1.32 eV Å across [0 0 1] and next to nothing along it. The spins circle round the point at right angles to k, in Rashba's pattern. Their component along any one axis makes up at most 50% of their squared length, with each direction of k weighted by its splitting squared. Rashba's pattern makes up 100% of the spins' squared length, with the same weights.", "Spins at the conduction edge: the band's two branches lie 141 meV apart. The edge lies 0.035 Å⁻¹ from Γ, where time reversal makes them meet, and 45 meV lower than the band there. Near Γ they part by 2αk, with a linear coefficient α of 2.18 eV Å across [0 0 1] and next to nothing along it. The spins circle round the point at right angles to k, in Rashba's pattern. Their component along any one axis makes up at most 50% of their squared length, with each direction of k weighted by its splitting squared. Rashba's pattern makes up 100% of the spins' squared length, with the same weights."]}, "run_times": {"this_property": ["r²SCAN single point, 2 runs (4 atoms): 7 s (81 k-points) and 10 s (243 k-points) on 4 vCPUs (Intel Xeon).", "r²SCAN single point with band energies, 3 runs (4 atoms, 81 k-points): from 8 s (bands at 4 k-points) to 18 s (bands at 57 k-points) on 4 vCPUs (Intel Xeon), summing to 35 s.", "r²SCAN+SOC single point with band energies (4 atoms, 81 k-points, with a search for the band edges over many further k-points): 23 s on 16 vCPUs (AMD EPYC).", "Together these used 9.6 vCPU-minutes."]}}